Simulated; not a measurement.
{"title": "CH₃Cl breaking its C–Cl bond, on bare NiSi(010), in the setting Pnma, whose b is the shortest axis", "sort": "an etchant's dissociation", "process": "chemical etching, by neutral molecules or atoms in a vacuum, with no ions, light or solvent", "equation": "the surface + CH₃Cl(g) → CH₃ (on 1 Si) + Cl (on 1 Si)", "notation": "A star marks an atom that is bound to the rest of the solid, a dot a dangling bond, and (g) one molecule or atom in the gas.", "surface": "bare NiSi(010), in the setting Pnma, whose b is the shortest axis.", "molecules": ["CH₃Cl, chloromethane"], "series": [{"series": "A molecule breaks one of its bonds on a bare surface (the surface: bare NiSi(010), in the setting Pnma, whose b is the shortest axis)", "what_changes": "the etchant", "here": "CH₃Cl"}, {"series": "A molecule breaks one of its bonds on a bare surface (the etchant: CH₃Cl)", "what_changes": "the surface and its site", "here": "bare NiSi(010), in the setting Pnma, whose b is the shortest axis"}], "method": {"slab": "The slab was cut from the bulk crystal, with 5 atomic layers. The lowest 2 are held at the bulk's places. For this record DFT relaxed all but the 32 held atoms of the slab's 80 (Ni₄₀Si₄₀), in a periodic cell of 10.18 by 11.09 Å at 90° (1.13 nm²) that is 22.5 Å high.", "dft": "Plane-wave PAW DFT, with a cutoff of 510 eV (around which the plane waves fade out), a 3×3 mesh of k-points shifted from Γ by 0.5 and 0.5 of a step, Gaussian smearing of 0.2 eV and a dipole correction. Each gas is one molecule in a box, at the same cutoff. Structures were converged on r²SCAN+rVV10's own forces, to 0.03 eV/Å unless a doubt says otherwise, by our optimiser, in which a learned potential only chooses the next point. Each energy is then a single point with a search for lower electronic states, magnetic ones included. The values in rev-vdW-DF2 and RPBE are such single points on r²SCAN+rVV10's structures, and not those methods' own minima or saddles. RPBE has no dispersion term, so can put a state that dispersion binds, as it does a large adsorbed molecule, far too high.", "search": "Paths were searched with the potential PET-MAD (PET-MAD-S 1.6, learned from r²SCAN without spin), with D3(BJ) added. From 16 choices of reacting atoms it relaxed 108 poses with the bonds half made, tried to climb from 17 of them to saddles, and drove the bonds from 10 other starts, and found 15 paths, repeats included. The choices were of these sorts: with only Cl drawn to Si; with only Cl drawn to Ni; with Cl drawn to Ni and C to Si; with Cl drawn to Si and C to Ni; with Cl drawn to Si and C to Si; with Cl drawn to Ni and C to Ni. 6 of the lowest paths were then tried in DFT. The record gives one that runs downhill from the gas if there is one, and otherwise the lowest, preferring those without side reactions. Each saddle has a negative curvature in DFT, and was followed down on both sides. A lower path, or another reaction altogether, may exist. Any barrier between the gas and the path's start wasn't searched for in DFT. Beside those counts, a second search from 40 new starts, with another learned potential, offered DFT no further path. The lowest product was sought from poses of the whole gas, and then by 402 relaxations in another learned potential, with the fragments set down at random sites or as in like cases' products. DFT relaxed 4 of the forms that those searches gave. The times that are listed leave out those searches' runs on the potentials.", "zero_point_terms": "They are harmonic, from the vibrations of 12 atoms at and around the reacting bonds, with all the others held.", "warnings": "The optimiser's points go through the program's interface for dynamics, which can warn of a trajectory's energy whenever the search jumps to an unrelated structure. A real change of electronic state at a given structure shows against its single point, and is then listed as a doubt."}, "known_errors": ["This sort of step hasn't been checked against measurements. Where 17 saddles from the same search were set against experiments, mostly for small molecules on silicon and metals, r²SCAN+rVV10's energy from the gas was off by 0.38 eV on average (70% of their mean size), and too low in 16. In a related check of 14 measured bonds of H, O, Cl and I atoms to metals, r²SCAN+rVV10 overbound by a mean 12% (28% in the four with a halogen), where RPBE erred by 5%.", "In a random 44 steps with a whole barrier, a harder search from another seed moved that by a mean 0.04 eV (3%), and lowered no highest saddle by over 0.05 eV, but in two it found only a barrier 0.3 or 0.5 eV (5 or 48%) higher. Of eight with a partial or stray path, it lowered one by 1.05 eV (75% of those barriers' mean). Of 11 with no barrier, it gave a saddle in one. ", "Energies are electronic ones, extrapolated to no smearing, with no zero-point, thermal or entropy terms and no spin–orbit coupling. They hold for this slab and coverage, and the slab's size wasn't varied for this case."], "doubts": ["Some of these results are doubtful; see the notes after them."], "reacting_bonds": {"mechanism_searched": "One C–Cl bond parts. The halves were drawn towards open atoms of the surface, but are free to end anywhere, or to part further.", "site_and_mechanism": "with only Cl drawn to Si", "bonds_to_break": ["Cl85–C81"], "pairs_that_the_search_drew_together": ["Si73–Cl85"]}, "outcome": "One saddle was found on the path.", "values": [{"quantity": "barrier", "definition": "The energy of the saddle less that of the adsorbed complex. The path itself starts 0.16 eV above the latter, and no barrier between those two was calculated.", "eV": {"r²SCAN+rVV10": 0.77, "rev-vdW-DF2": 0.72, "RPBE": 0.9}, "agreement": "The slab's 2 methods with dispersion span 0.05 eV, or 6% of r²SCAN+rVV10's value.", "zero_point_term_to_add_eV": {"r²SCAN+rVV10": -0.08}}, {"quantity": "saddle's energy from the gas", "definition": "The energy of the saddle less that of the reactants apart. It's negative where the saddle lies below the gas's level.", "eV": {"r²SCAN+rVV10": 0.18, "rev-vdW-DF2": 0.26, "RPBE": 0.97}, "agreement": "The slab's 2 methods with dispersion agree on the sign, and span 0.08 eV, or 44% of r²SCAN+rVV10's value. RPBE, without dispersion, has the same sign as r²SCAN+rVV10.", "zero_point_term_to_add_eV": {"r²SCAN+rVV10": -0.05}}, {"quantity": "reverse barrier", "definition": "The energy of the saddle less that of the path's end.", "eV": {"r²SCAN+rVV10": 3.22, "rev-vdW-DF2": 2.94, "RPBE": 3.09}, "agreement": "The slab's 2 methods with dispersion span 0.28 eV, or 9% of r²SCAN+rVV10's value.", "zero_point_term_to_add_eV": {"r²SCAN+rVV10": -0.06}}, {"quantity": "largest rise", "definition": "Each method's own largest rise from one state to a later one, between the reactants and the products, among the states that it calculated. In r²SCAN+rVV10 it's from the adsorbed complex to the saddle.", "eV": {"r²SCAN+rVV10": 0.77, "rev-vdW-DF2": 0.72, "RPBE": 0.97}, "agreement": "The slab's 2 methods with dispersion span 0.05 eV, or 6% of r²SCAN+rVV10's value.", "zero_point_term_to_add_eV": {"r²SCAN+rVV10": -0.08}}, {"quantity": "adsorption energy", "definition": "The energy of the adsorbed complex less that of the reactants apart. It's negative where the gas binds, before it reacts. Only places near the reacting sites were searched.", "eV": {"r²SCAN+rVV10": -0.59, "rev-vdW-DF2": -0.46, "RPBE": 0.07}, "agreement": "The slab's 2 methods with dispersion agree on the sign, and span 0.13 eV, or 22% of r²SCAN+rVV10's value. RPBE, without dispersion, has the opposite sign to r²SCAN+rVV10.", "zero_point_term_to_add_eV": {"r²SCAN+rVV10": 0.03}}, {"quantity": "reaction energy", "definition": "The energy of the path's end less that of the reactants apart. It's negative where the step releases energy. The product is the minimum in which this path ends, and may not be the lowest.", "eV": {"r²SCAN+rVV10": -3.05, "rev-vdW-DF2": -2.68, "RPBE": -2.11}, "agreement": "The slab's 2 methods with dispersion agree on the sign, and span 0.37 eV, or 12% of r²SCAN+rVV10's value. RPBE, without dispersion, has the same sign as r²SCAN+rVV10.", "zero_point_term_to_add_eV": {"r²SCAN+rVV10": 0.01}}], "rate_constants": {"about": "log₁₀ of rates in s⁻¹ over one saddle at one site, by harmonic transition-state theory. Each takes its method's energies, and r²SCAN+rVV10's quantum vibrations of the atoms that the zero-point terms cover, with those under 50 cm⁻¹ raised to that. The spread is that of the methods with dispersion. It isn't the whole error, since tunnelling, other paths, anharmonic motion and the other atoms' entropy are left out. None is given where a barrier is too low for the theory, or from a molecule that the method binds by under 3kT. They haven't been checked against measurements, and aren't rates of growth or etching.", "tables": [{"of": "From the gas over the saddle. It's for a free site and an ideal gas at 1 Torr, and holds while adsorbed molecules mostly desorb again. None is given where they would mostly fill the site.", "rates": [{"celsius": 25, "log10_per_second": {"r²SCAN+rVV10": -0.8, "rev-vdW-DF2": -2.2, "RPBE": -14.3}, "spread_in_decades": 1.4}, {"celsius": 250, "log10_per_second": {"r²SCAN+rVV10": 0.4, "rev-vdW-DF2": -0.4, "RPBE": -7.2}, "spread_in_decades": 0.8}, {"celsius": 600, "log10_per_second": {"r²SCAN+rVV10": 1.4, "rev-vdW-DF2": 0.9, "RPBE": -3.2}, "spread_in_decades": 0.5}]}, {"of": "From the adsorbed complex over the saddle. The molecule can desorb instead, so this doesn't rank gases by how readily they react.", "rates": [{"celsius": 25, "log10_per_second": {"r²SCAN+rVV10": 0.5, "rev-vdW-DF2": 1.4, "RPBE": null}, "spread_in_decades": 0.9}, {"celsius": 250, "log10_per_second": {"r²SCAN+rVV10": 5.6, "rev-vdW-DF2": 6.1, "RPBE": null}, "spread_in_decades": 0.5}, {"celsius": 600, "log10_per_second": {"r²SCAN+rVV10": 8.4, "rev-vdW-DF2": 8.7, "RPBE": null}, "spread_in_decades": 0.3}]}, {"of": "Backwards from the path's end over the saddle.", "rates": [{"celsius": 25, "log10_per_second": {"r²SCAN+rVV10": -40.9, "rev-vdW-DF2": -36.1, "RPBE": -38.5}, "spread_in_decades": 4.8}, {"celsius": 250, "log10_per_second": {"r²SCAN+rVV10": -17.6, "rev-vdW-DF2": -14.9, "RPBE": -16.3}, "spread_in_decades": 2.7}, {"celsius": 600, "log10_per_second": {"r²SCAN+rVV10": -5.2, "rev-vdW-DF2": -3.6, "RPBE": -4.4}, "spread_in_decades": 1.6}]}]}, "notes": ["A separate search over sites and conformers found no product of this equation alone that lies more than 0.05 eV below this path's."], "states": {"about": "All of these are r²SCAN+rVV10's, unless a key names another method. An atom's number is its place in the cell, and a bonded neighbour is any atom within about 1.3 times the sum of the covalent radii, which at a saddle can be a mere contact. Energies count from the surface before the step, with any arriving gas far away. An imaginary wavenumber is from DFT's curvature along a direction that the optimiser's model gave, so its size is a lower limit. Stiff vibrations are the harmonic ones above 1300 cm⁻¹, of the atoms around the reacting bonds alone. Bader's charges are left out where their basins were doubtful, and on a slab with covalent bonds between like atoms, where their signs can mislead. Löwdin's are on another scale, and are too positive by the electrons that their orbitals miss, as their mean shows. Atoms' moments are Hirshfeld's. Where a molecule has no bound empty level, its LUMO is a state of its box. The dipole is the whole cell's, and is positive where its positive end is on top.", "in_order": [{"state": "the surface before the step", "is": "a minimum", "bonded_neighbours_Å": {"Si73": "Ni71 2.22, Ni65 2.34, Ni53 2.36, Ni49 2.36, Si61 2.46"}, "loewdin_charges_e": {"Si73": -0.29, "mean of all atoms": 0.12}, "work_function_eV": 4.78, "dipole_e_Å": 0.1}, {"state": "the arriving gas", "is": "a molecule of CH₃Cl", "lengths_Å": {"Cl85–C81": 1.78}, "stiff_vibrations_per_cm": [1375, 1478, 1480, 3066, 3168, 3169], "bonded_neighbours_Å": {"C81": "H84 1.09, H83 1.09, H82 1.09, Cl85 1.78", "Cl85": "C81 1.78"}, "loewdin_charges_e": {"C81": -0.39, "Cl85": -0.08, "mean of all atoms": 0.05}, "homo_lumo_gap_eV": {"r²SCAN+rVV10": 7.02}}, {"state": "the adsorbed complex", "is": "a minimum off the path, the lowest that was found with the gas whole, which may lie at another site", "energy_eV": -0.59, "lengths_Å": {"Cl85–C81": 1.8, "Cl85–Ni66": 2.38, "Cl85–Ni72": 3.43}, "stiff_vibrations_per_cm": [1356, 1461, 1463, 3050, 3157, 3177], "bonded_neighbours_Å": {"Ni66": "Si62 2.24, Si77 2.26, Si58 2.31, Si74 2.36, Cl85 2.38", "Ni72": "Si64 2.26, Si74 2.34, Si58 2.34, Si79 2.34, Si80 2.59", "C81": "H84 1.09, H82 1.09, H83 1.09, Cl85 1.80", "Cl85": "C81 1.80, Ni66 2.38"}, "loewdin_charges_e": {"Ni66": 0.56, "Ni72": 0.55, "C81": -0.4, "Cl85": 0.01, "mean of all atoms": 0.12}, "work_function_eV": 4.06, "dipole_e_Å": 0.55, "other_bonds_since_the_reactants": "Ni66–Cl85 formed"}, {"state": "the path's start", "is": "a minimum", "energy_eV": -0.43, "lengths_Å": {"Cl85–C81": 1.8, "Si73–Cl85": 2.64}}, {"state": "the saddle", "is": "a saddle", "energy_eV": 0.18, "lengths_Å": {"Cl85–C81": 2.27, "Si73–Cl85": 2.22}, "imaginary_wavenumber_per_cm": 404, "stiff_vibrations_per_cm": [1369, 1390, 2989, 3188, 3275], "bonded_neighbours_Å": {"Si73": "Cl85 2.22, Ni71 2.24, Ni49 2.36, Ni65 2.38, Ni53 2.41, Si61 2.49", "C81": "H83 1.08, H82 1.08, H84 1.09", "Cl85": "Si73 2.22"}, "loewdin_charges_e": {"Si73": -0.1, "C81": -0.41, "Cl85": -0.09, "mean of all atoms": 0.12}, "moments_muB": {"cell": 0.35, "Si73": 0.01, "C81": 0.27, "Cl85": 0.07}, "work_function_eV": 4.46, "dipole_e_Å": 0.3}, {"state": "the path's end", "is": "a minimum", "energy_eV": -3.05, "lengths_Å": {"Cl85–C81": 5.06, "Si73–Cl85": 2.1}, "stiff_vibrations_per_cm": [1427, 1436, 3009, 3093, 3098], "bonded_neighbours_Å": {"Si73": "Cl85 2.10, Ni71 2.26, Ni49 2.37, Ni65 2.42, Ni53 2.43, Si61 2.49", "C81": "H83 1.09, H84 1.09, H82 1.09, Si75 1.89", "Cl85": "Si73 2.10"}, "loewdin_charges_e": {"Si73": -0.01, "C81": -0.73, "Cl85": -0.24, "mean of all atoms": 0.12}, "work_function_eV": 4.8, "dipole_e_Å": 0.09, "other_bonds_since_the_reactants": "Si75–C81 formed"}]}, "structures": {"about": "Positions in Å of the reacting groups and the atoms that hold them, with the vacuum along +z. The minima and saddles are r²SCAN+rVV10's. The slab is periodic in its plane, so two bonded atoms may be printed a cell apart.", "the path's start": "Ni49 -0.01 1.66 11.28; Ni53 2.54 1.09 11.22; Si61 3.52 3.29 11.17; Ni65 2.47 4.92 12.47; Ni71 -0.14 4.21 12.59; Si73 1.56 2.77 12.56; Si75 6.68 2.76 12.65; C81 3.37 2.77 15.53; H82 3.36 2.82 16.61; H83 4.23 2.21 15.16; H84 3.33 3.76 15.07; Cl85 1.89 1.89 15.02", "the saddle": "Ni49 0.01 1.67 11.30; Ni53 2.55 1.10 11.22; Si61 3.50 3.30 11.20; Ni65 2.45 4.96 12.46; Ni71 -0.12 4.21 12.58; Si73 1.58 2.75 12.68; Si75 6.69 2.78 12.65; C81 4.19 2.80 14.86; H82 4.49 2.81 15.91; H83 4.51 1.98 14.25; H84 3.91 3.75 14.42; Cl85 2.02 2.13 14.77", "the path's end": "Ni49 0.01 1.67 11.29; Ni53 2.55 1.09 11.20; Si61 3.47 3.28 11.21; Ni65 2.47 4.95 12.45; Ni71 -0.12 4.19 12.55; Si73 1.58 2.72 12.73; Si75 6.69 2.69 12.80; C81 7.07 2.10 14.55; H82 8.15 2.11 14.73; H83 6.70 1.08 14.71; H84 6.59 2.76 15.27; Cl85 1.95 2.06 14.68"}, "notes_on_the_results": {"doubts": ["This five-layer slab takes a (1×2) distortion of up to 0.5 Å, which is calculated and not a measured one, and an adsorbate can change it.", "The single point of the saddle has a force of 0.49 eV/Å, where the run that made its structure had 0.03. That run had no spin, and the single point has moments."]}, "run_times": ["search for the step's paths with the learned potential PET-MAD and D3(BJ) (85 atoms): 1,982 s on 16 vCPUs (Intel Xeon).", "starts for a second search with the learned potential PET-MAD and D3(BJ) (85 atoms): 351 s on 8 vCPUs (AMD EPYC).", "searches for saddles and their ends with a learned potential, and not DFT (85 atoms): 115 s on one shared H100.", "r²SCAN+rVV10 relaxation, with the learned potential PET-MAD choosing the steps, 8 runs (80 to 85 atoms): 138 to 510 s each on 16 vCPUs (AMD EPYC, AMD EPYC 9755, Intel Xeon, Intel Xeon 6975P-C).", "r²SCAN+rVV10 single point, with a search for lower electronic states, 11 runs (80 to 85 atoms): 349 to 1,140 s each on 16 vCPUs (AMD EPYC, AMD EPYC 9755, Intel Xeon, Intel Xeon 6975P-C).", "r²SCAN+rVV10 relaxation of a molecule in the DFT code, with the learned potential PET-MAD choosing the steps (5 atoms): 14 s on 8 vCPUs (AMD EPYC).", "r²SCAN+rVV10 single point of a molecule in the DFT code, with a search for lower electronic states (5 atoms): 18 s on 8 vCPUs (AMD EPYC).", "r²SCAN+rVV10 search for saddles and their ends in the DFT code, with the learned potential PET-MAD choosing the steps (85 atoms): 3,304 s on 16 vCPUs (Intel Xeon).", "rev-vdW-DF2 single point of a molecule in the DFT code, with a search for lower electronic states (5 atoms): 15 s on 8 vCPUs (AMD EPYC).", "RPBE single point of a molecule in the DFT code, with a search for lower electronic states (5 atoms): 9 s on 8 vCPUs (AMD EPYC).", "rev-vdW-DF2 single point, with a search for lower electronic states (80 atoms): 200 s on 16 vCPUs (AMD EPYC).", "RPBE single point, with a search for lower electronic states (80 atoms): 220 s on 16 vCPUs (AMD EPYC).", "rev-vdW-DF2 single points on 3 structures in the DFT code, with a search for lower electronic states (85 atoms): 838 s on 16 vCPUs (AMD EPYC).", "RPBE single points on 3 structures in the DFT code, with a search for lower electronic states (85 atoms): 765 s on 16 vCPUs (AMD EPYC).", "r²SCAN+rVV10 force constants by finite differences in the DFT code, 4 runs (80 to 85 atoms): 1,800 to 3,403 s each on 16 vCPUs (AMD EPYC 9755, Intel Xeon 6975P-C).", "r²SCAN+rVV10 force constants by finite differences in the DFT code (5 atoms): 63 s on 8 vCPUs (AMD EPYC)."]}